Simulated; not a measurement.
{"stack_from_the_bottom_up": "W(110) | 4 atomic planes of Ta(110) | Ru(0001)", "subject": "The electrical resistance and the adhesion of a thin crystalline layer between two conductors, as at the floor of a via in a chip's wiring.", "series": ["W(110) | 4 atomic planes of Ta(110) | another conductor (what changes is that conductor, and with it the match of the lattices)", "Ru(0001) | 4 atomic planes of Ta(110) | another conductor (what changes is that conductor, and with it the match of the lattices)", "Liners between W(110) and Ru(0001) (what changes is the liner, which is one sheet, a film of about 1 nm, or a few such films)"], "method": {"structure": "Plane-wave PAW r²SCAN in our DFT code, at 0 K, with a smooth cutoff centred on 450 eV and no spin–orbit coupling. The slab has 75 atoms and 37 Å², with vacuum beyond it and a dipole correction. Its crystals share one plane lattice, at which each bulk was relaxed along the normal. Each lead's outer planes keep that bulk's spacing, and the upper ones move as one block. The rest was relaxed with 22 k-points in the plane and 0.2 eV of Gaussian smearing, without spin.", "search": "The learned potentials PET-MAD-XS and PET-MAD proposed forms, in 360 relaxations and short anneals. Those varied each crystal's translation and twin, and the number of each lead's atoms at its face (by whole formula units), which come from or go to its bulk. 2 of 2 independent searches ended within 0.01 J/m² of PET-MAD's lowest. r²SCAN relaxed 4 forms, and the lowest that kept both leads' crystals whole is given. The faces, their terminations and orientation, and the repeat were chosen, and not searched. The interfaces were kept sharp, so mixing and reaction weren't tried.", "resistance": "Landauer transmission at zero bias between two semi-infinite perfect crystals, from plane-wave PAW DFT in our DFT code, in r²SCAN, PBEsol, LAK (the meta-GGA of Lebeda, Aschebrock and Kümmel) and PBEsol+SOC (with spin–orbit coupling), all on one structure. The junction's potential comes from a slab of 136 atoms, with about 15 Å or more of each crystal, k-points that span 38 Å or more, a Gaussian smearing of 0.1 eV and no search for lower electronic states. Each crystal's potential comes from a bulk run of its own. The plane waves fade out smoothly around 450 eV in r²SCAN, 360 eV in PBEsol, 570 eV in LAK and 360 eV in PBEsol+SOC. The conductance per area, G, is averaged over the electrons' energies at 300 K, with the atoms at rest, and is summed over 128 inequivalent k-points in r²SCAN, on a fixed mesh of 18×14. With G₁ and G₂ the perfect crystals' ballistic conductances, the specific resistance is 1/G − (1/G₁ + 1/G₂)/2, a formula that takes the arriving electrons' directions to be randomised. 1 fΩ m² is 10⁻¹⁵ Ω m².", "adhesion": "The work of adhesion parts two materials. A bare lead is left with a perfect, pure face, for which any atoms come from or go to its bulk, and a film stays on its other side. Each half keeps the stack's plane lattice, and was shaken and relaxed by r²SCAN, with no search for reconstructions. The energies are single points with 42 k-points and 0.15 eV of smearing, extrapolated to none, each with a search for lower electronic states, which tries other magnetic orders in r²SCAN only. PBEsol and RPBE use r²SCAN's structures, scaled evenly to their own mean volume of the two leads."}, "checks_and_errors": {"resistance": "This method missed its lab check. On sharp joins of 27 pairs of elemental metals, the main method differed from the resistances measured in cold, mostly sputtered multilayers by a factor of 1.8 on average, with 16 too high, and several off by over threefold. A magnet counted by a quarter of the sum of its two spins' resistances. Without the 4 pairs that mix most in those samples the mean factor was 1.6. Where two pairs' measurements differ by over 75%, it ordered them rightly 83% of the time. Through a layer of h-BN it was many orders of magnitude under the one measurement, whose transferred sheet may not have been in clean contact. We found no usable measurement for a conducting liner, a residue or a compound's join. As a second code, SIESTA with TBtrans repeated 88 of our smaller junctions in PBEsol, on the same structures and by the same formula. Of those, 53 had a liner or residue, and 81 were drawn at random. It gave no result on 2 more. It hadn't finished 2 more. Our DFT code's whole resistance differed from SIESTA's by a median 1.9%, and by at most 17%.", "adhesion": "Works of adhesion missed our lab check, on 12 similar pairs, nearly all with Cu. Clean cells at 0 K differed from the measurements, most of which were made hot, by 99% of their size on average (10 too high).", "our_tests_of_these_stacks": "In 12 stacks, longer leads with refined k-points moved the resistance by under 4%, but by 9% through graphene. In eight, denser k-points moved the work by under 1%. Relaxing 4 Å more of each lead moved the work by up to 3%, and the resistance by up to 4% in six joins and by 5, 9 and 21% through three crystalline films. In 11 such stacks drawn at random, a search of twice the effort from another seed found a form over 0.01 J/m² lower once, by 0.08 J/m². The match matters more: Mo(001) | TiN(001) | Mo(001) had about three times the resistance and twice the adhesion with Mo[100] along TiN[110], atom for atom, as with their cube axes aligned, at 8:9 cells.", "limits": "The film has no vacancies or grain boundaries, and its atoms are at rest, so it lacks a real film's own resistivity, and its resistance needn't rise with its thickness. A real liner is often amorphous, off its formula or oxidised. A small repeat has no widely spaced misfit dislocations, and fixes the crystals' orientation and strain."}, "layers_in_r²SCAN": {"lower W": {"crystal": "bcc", "surface_cells": 5, "principal_strains_in_the_plane_percent": [2.2, 1.5], "strain_along_the_normal_percent": -1.5}, "Ta": {"crystal": "bcc", "surface_cells": 5, "principal_strains_in_the_plane_percent": [-2.0, -2.7], "height_from_its_lowest_atom_to_its_highest_A": 7.2, "mean_and_largest_distance_of_an_atom_from_its_crystal's_site_A": [0.02, 0.09], "least_angle_between_its_closest_rows_and_those_of_the_crystal_below_deg": 0}, "upper Ru": {"crystal": "hcp", "surface_cells": 6, "principal_strains_in_the_plane_percent": [-0.9, -2.2], "strain_along_the_normal_percent": 0.8, "least_angle_between_its_closest_rows_and_those_of_the_crystal_below_deg": 19}, "atoms_added_to_the_lower_and_the_upper_lead's_perfect_face": [0, 0]}, "resistance": {"by_method": {"r²SCAN": {"specific_resistance_fOhm_m2": 2.17, "conductance_per_fOhm_m2": 0.3214, "perfect_crystal's_ballistic_conductance_per_fOhm_m2": {"lower W": 0.777, "upper Ru": 1.71}, "percent_of_channels_reflected": {"lower W": 58.6, "upper Ru": 81.2}, "percent_that_must_reflect_for_want_of_a_channel_at_the_same_wavevector_of_this_cell": {"lower W": 2.0, "upper Ru": 55.0}, "change_in_the_resistance_on_every_other_k_point_percent": -2.2}, "PBEsol": {"specific_resistance_fOhm_m2": 2.02, "conductance_per_fOhm_m2": 0.3454, "perfect_crystal's_ballistic_conductance_per_fOhm_m2": {"lower W": 0.865, "upper Ru": 1.7}, "percent_of_channels_reflected": {"lower W": 60.1, "upper Ru": 79.7}, "percent_that_must_reflect_for_want_of_a_channel_at_the_same_wavevector_of_this_cell": {"lower W": 3.0, "upper Ru": 51.0}, "change_in_the_resistance_on_every_other_k_point_percent": -1.6}, "LAK": {"specific_resistance_fOhm_m2": 2.41, "conductance_per_fOhm_m2": 0.2908, "perfect_crystal's_ballistic_conductance_per_fOhm_m2": {"lower W": 0.674, "upper Ru": 1.72}, "percent_of_channels_reflected": {"lower W": 56.9, "upper Ru": 83.0}, "percent_that_must_reflect_for_want_of_a_channel_at_the_same_wavevector_of_this_cell": {"lower W": 1.0, "upper Ru": 61.0}, "change_in_the_resistance_on_every_other_k_point_percent": 0.4}, "PBEsol+SOC": {"specific_resistance_fOhm_m2": 2.25, "conductance_per_fOhm_m2": 0.3084, "perfect_crystal's_ballistic_conductance_per_fOhm_m2": {"lower W": 0.721, "upper Ru": 1.68}, "percent_of_channels_reflected": {"lower W": 57.2, "upper Ru": 81.7}, "percent_that_must_reflect_for_want_of_a_channel_at_the_same_wavevector_of_this_cell": {"lower W": 1.0, "upper Ru": 57.0}, "change_in_the_resistance_on_every_other_k_point_percent": 2.3}}, "range_across_methods_as_percent_of_their_mean": 17.3, "what_it_adds_to_a_via_of_10_by_10_nm_in_r²SCAN_ohm": 21.7}, "adhesion": {"lower W | Ta": {"work_of_adhesion_J_m2": {"r²SCAN": 6.47, "PBEsol": 6.57, "RPBE": 5.68}, "work_functions_of_the_parted_faces_in_r²SCAN_eV": {"lower half": 4.75, "upper half": 4.94}}, "Ta | upper Ru": {"work_of_adhesion_J_m2": {"r²SCAN": 5.16, "PBEsol": 5.29, "RPBE": 4.39}, "work_functions_of_the_parted_faces_in_r²SCAN_eV": {"lower half": 4.95, "upper half": 5.02}}}, "with_copper_for_comparison": {"Cu(111) | 4 atomic planes of Ta(110) | Cu(111)": {"specific_resistance_fOhm_m2": {"r²SCAN": 1.41, "PBEsol": 1.27, "LAK": 1.63}, "work_of_adhesion_J_m2": {"r²SCAN": 3.49, "PBEsol": 3.61, "RPBE": 2.76}}}, "bonds_and_charges_in_r²SCAN": {"lower W | Ta": {"spacing_of_the_two_first_layers_A": 2.27, "their_ranges_of_heights_A": [0.0, 0.0], "pairs_of_the_two_materials": {"W-Ta": {"shortest_A": 2.79, "within_3.48_A": {"per_nm2": 54.3, "mean_A": 3.0}}}, "atoms_at_the_interface": {"lower W": {"W": {"atoms": 5, "mean_bader_charge_e": -0.23}}, "Ta": {"Ta": {"atoms": 5, "mean_bader_charge_e": 0.25}}}}, "Ta | upper Ru": {"spacing_of_the_two_first_layers_A": 2.32, "their_ranges_of_heights_A": [0.04, 0.09], "pairs_of_the_two_materials": {"Ta-Ru": {"shortest_A": 2.51, "within_3.48_A": {"per_nm2": 48.9, "mean_A": 2.93}}}, "atoms_at_the_interface": {"Ta": {"Ta": {"atoms": 5, "mean_bader_charge_e": 0.34}}, "upper Ru": {"Ru": {"atoms": 6, "mean_bader_charge_e": -0.31}}}}, "the leads' deeper relaxed planes": {"lower W": {"W": {"atoms": 10, "mean_bader_charge_e": 0.0}}, "upper Ru": {"Ru": {"atoms": 12, "mean_bader_charge_e": 0.0}}}, "net_bader_charge_e_per_nm2": {"lower W": -3.1, "Ta": 8.1, "upper Ru": -4.9}}, "structure": {"about": "The relaxed slab. Its first 10 atoms and its next 12 are perfect crystal, which the lower and the upper lead continue.", "cell_A": [[5.3438, 0.0, 0.0], [-1.4164, 6.8944, 0.0], [0.0, 0.0, 43.0]], "atoms_A": [["W", 0.502, 2.758, 8.707], ["W", 1.004, 5.516, 8.707], ["W", 2.923, 1.379, 8.707], ["W", 3.425, 4.137, 8.707], ["W", 0.0, 0.0, 8.707], ["W", 1.964, 3.447, 6.5], ["W", 2.466, 6.205, 6.5], ["W", 4.384, 2.068, 6.5], ["W", -0.457, 4.826, 6.5], ["W", 1.462, 0.689, 6.5], ["Ru", 1.061, 3.192, 33.529], ["Ru", 3.733, 3.192, 33.529], ["Ru", 2.37, 5.49, 33.529], ["Ru", -0.302, 5.49, 33.529], ["Ru", 5.096, 0.894, 33.529], ["Ru", 2.424, 0.894, 33.529], ["Ru", -0.271, 2.429, 35.678], ["Ru", 2.401, 2.429, 35.678], ["Ru", 1.038, 4.727, 35.678], ["Ru", 3.71, 4.727, 35.678], ["Ru", 3.764, 0.131, 35.678], ["Ru", 1.092, 0.131, 35.678], ["W", 1.461, 0.689, 15.305], ["W", 1.963, 3.447, 15.304], ["W", 2.465, 6.206, 15.305], ["W", 4.384, 2.068, 15.305], ["W", -0.457, 4.826, 15.304], ["W", 2.923, 1.378, 13.118], ["W", 3.425, 4.136, 13.119], ["W", 0.0, -0.001, 13.119], ["W", 0.502, 2.757, 13.119], ["W", 1.004, 5.515, 13.118], ["W", 4.384, 2.069, 10.917], ["W", -0.458, 4.827, 10.917], ["W", 1.461, 0.69, 10.917], ["W", 1.963, 3.448, 10.917], ["W", 2.466, 6.205, 10.917], ["Ta", 3.424, 4.137, 17.575], ["Ta", -0.001, 0.001, 17.576], ["Ta", 0.5, 2.759, 17.576], ["Ta", 1.003, 5.518, 17.578], ["Ta", 2.921, 1.38, 17.578], ["Ta", 1.959, 3.45, 19.968], ["Ta", 2.47, 6.203, 19.975], ["Ta", 4.377, 2.071, 19.975], ["Ta", -0.456, 4.827, 19.975], ["Ta", 1.461, 0.689, 19.976], ["Ta", 0.481, 2.753, 22.338], ["Ta", 1.003, 5.506, 22.363], ["Ta", 2.916, 1.381, 22.366], ["Ta", 3.428, 4.145, 22.355], ["Ta", 0.013, 0.002, 22.355], ["Ta", 4.302, 2.039, 24.73], ["Ta", -0.433, 4.835, 24.771], ["Ta", 1.525, 0.732, 24.764], ["Ta", 1.909, 3.455, 24.775], ["Ta", 2.507, 6.148, 24.76], ["Ru", -0.175, 2.472, 27.041], ["Ru", 2.437, 2.391, 27.094], ["Ru", 1.058, 4.78, 27.085], ["Ru", 3.666, 4.678, 27.063], ["Ru", 3.722, 0.217, 27.089], ["Ru", 1.002, 0.074, 27.127], ["Ru", 1.08, 3.202, 29.244], ["Ru", 3.746, 3.183, 29.233], ["Ru", 2.374, 5.501, 29.244], ["Ru", -0.305, 5.476, 29.248], ["Ru", 5.088, 0.903, 29.249], ["Ru", 2.405, 0.888, 29.268], ["Ru", -0.263, 2.436, 31.38], ["Ru", 2.407, 2.431, 31.379], ["Ru", 1.042, 4.729, 31.38], ["Ru", 3.709, 4.728, 31.379], ["Ru", 3.762, 0.134, 31.387], ["Ru", 1.089, 0.128, 31.391]]}, "run_times": ["r²SCAN relaxation of a bulk crystal, in our DFT code, 3 runs (1 to 2 atoms): 5 to 7 s each on 8 vCPUs (AMD EPYC).", "r²SCAN relaxation of the bulk crystals on their common plane lattice, in our DFT code (1 atoms): 131 s on 16 vCPUs (Intel Xeon).", "search for the stack's forms with the learned potentials PET-MAD-XS and PET-MAD, 2 runs (75 atoms): 382 to 459 s each on 16 vCPUs (AMD EPYC).", "r²SCAN relaxation of the stack, in our DFT code, 4 runs (75 atoms): 692 to 2,396 s each on 16 vCPUs (Intel Xeon, Intel Xeon 6975P-C).", "r²SCAN single point, in our DFT code, 5 runs (25 to 75 atoms): 484 to 2,210 s each on 16 vCPUs (Intel Xeon).", "r²SCAN relaxation of one of the parted halves, in our DFT code, 4 runs (25 to 50 atoms): 66 to 332 s each on 16 vCPUs (Intel Xeon).", "PBEsol relaxation of a bulk crystal, in our DFT code, 2 runs (1 to 2 atoms): 4 to 10 s each on 8 vCPUs (AMD EPYC).", "PBEsol single point, in our DFT code, 5 runs (25 to 75 atoms): 112 to 753 s each on 16 vCPUs (AMD EPYC, Intel Xeon).", "RPBE relaxation of a bulk crystal, in our DFT code, 2 runs (1 to 2 atoms): 5 to 7 s each on 8 vCPUs (AMD EPYC).", "RPBE single point, in our DFT code, 5 runs (25 to 75 atoms): 131 to 599 s each on 16 vCPUs (AMD EPYC, Intel Xeon).", "r²SCAN transmission in our DFT code (136 atoms): 1,283 s on 32 vCPUs (AMD EPYC 9755).", "PBEsol transmission in our DFT code (136 atoms): 867 s on 32 vCPUs (AMD EPYC).", "LAK transmission in our DFT code (136 atoms): 1,876 s on 32 vCPUs (Intel Xeon).", "PBEsol+SOC transmission in our DFT code (136 atoms): 276 s on one H100."]}